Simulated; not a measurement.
{"formula": "Na5IrO6", "space_group": "C2/m", "property": "plasma frequency and Fermi velocity", "method": {"name": "r²SCAN", "program": "The DFT code and BoltzTraP2 26.3.1", "known_error": "In our tests on 28 metals, its plasma frequencies missed the measured ones by 13% in the median and were mostly too high, most of all in the magnets Fe and FeSn, at 1.7 and 2.6 times the measured."}, "notes": ["BoltzTraP2 interpolated the bands from 1233 irreducible k-points. The sums over the Fermi surface are at 300 K, without spin–orbit coupling. The plasma frequency is Drude's, unscreened. All electrons are taken to have one mean free path λ, which isn't calculated. Correlations that make electrons heavier are left out.", "These are the figures of the magnetic order that is given, and can change much with that order.", "The remaining notes are on the crystal's structure and ground state.", "Without a U, r²SCAN can turn an insulating oxide or halide with moments into a metal.", "The magnetic orders were compared without spin–orbit coupling, which is strong on Ir, and can change which is lowest.", "r²SCAN can give a metal moments that are too large, or that the real one lacks, and can choose the wrong order."], "structure": {"cell": {"a": 5.638, "b": 9.69, "c": 5.548, "beta": 110.56}, "sites": [["Na", "2a", 0, 0, 0], ["Na", "4g", 0, 0.3257, 0], ["Na", "4h", 0, 0.1668, 0.5], ["Ir", "2d", 0, 0.5, 0.5], ["O", "4i", 0.2957, 0, 0.7085], ["O", "8j", 0.212, 0.3596, 0.7169]], "relaxed_in": "r²SCAN", "starting_structure": "a calculated one from the Open Quantum Materials Database"}, "values": {"plasma_frequency_eV": 1.12, "rms_fermi_velocity_1e5_m_per_s": 1.18, "resistivity_times_mean_free_path_1e-16_ohm_m2": 49.1, "lowest_plasma_frequency_eV": 0.87, "highest_plasma_frequency_eV": 1.4, "resistivity_times_mean_free_path_along_best_axis_1e-16_ohm_m2": 33.4, "resistivity_times_mean_free_path_along_worst_axis_1e-16_ohm_m2": 79.0, "spin_polarisation_of_current_percent": 100}, "ground_state": {"method": "r²SCAN", "program": "dft", "energy_above_hull_meV_per_atom": 0, "magnetic_order": "ferromagnetic"}, "notes_on_the_results": {"notes": ["The plasma frequency is 1.40 eV at 4° from c, 1.02 along b and 0.87 at 4° from the normal to the bc plane, with a root mean square of 1.12.", "The resistivity times λ is 33.4 × 10⁻¹⁶ Ω m² along c, 53.8 along b and 79.0 normal to the bc plane, with a harmonic mean of 49.1.", "The mean plasma frequency is 1.12 eV for the majority spin and 0.00 eV for the minority spin, which add in squares. In these sums the two spins have 0.41 and 0.00 states per eV and atom. With one relaxation time, the current's spin polarisation is 100%, in favour of the majority spin."]}, "run_times": {"this_property": ["r²SCAN single point with band energies, 6 runs (12 atoms, 768 k-points, spin-polarised): from 14 s (bands at 159 k-points) to 34 s (bands at 616 k-points) on 16 vCPUs (AMD EPYC), summing to 2.4 min.", "BoltzTraP2, band interpolation and Boltzmann transport, 3 runs (12 atoms, 4 bands): from 3 s (159 irreducible k-points) to 7 s (1,233 irreducible k-points) on 4 vCPUs (Intel Xeon), summing to 13 s.", "Together these used 40 vCPU-minutes."]}}